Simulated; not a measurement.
{"formula": "Mg2InSbN4", "space_group": "Pmn2_1", "property": "point defect", "of": {"defect": "Sn on In's site"}, "method": {"name": "HSE06 supercell at one k-point, with the atoms held where r²SCAN left them after a search in PBEsol, and corrected for its size", "program": "VASP 6.6.1, with our DFT code for the band gap and the permittivities, and pydefect 0.10.1 for the correction", "known_error": "Twenty donors' levels were 0.13 eV from measured ones on average, but the eight deeper than 0.1 eV were 0.3 off and the worst 1.2."}, "notes": ["Charges from +1 to −1 were calculated, in a supercell of 64 atoms whose images lie 10.6 Å apart. There, at one mean-value k-point, away from Γ, VASP relaxed eleven defect structures with PBEsol, and then, with r²SCAN, the best at each charge that the defect held. A relaxation stops, often at its first step in the second functional, once it is predicted to gain under 4 meV more in the first or 8 meV in the second, and that gain is counted. One that runs out of steps may have up to 50 meV left. The size correction (after Kumagai and Oba) uses a static permittivity of 8.4 to 10.4 by axis.", "Only the nearest neighbours are listed, so longer bonds may be left out.", "A shallow level's depth isn't the hybrid's own, since the model takes its mass and permittivity from the study in r²SCAN.", "The remaining notes are on the crystal's structure and ground state.", "The gap in r²SCAN is typically 20 to 30% too narrow, by our tests."], "caution": "Some of these results are doubtful; see the notes after them.", "structure": {"cell": {"a": 6.831, "b": 5.943, "c": 5.486}, "sites": [["Mg", "4b", 0.2492, 0.167, 0], ["In", "2a", 0, 0.3351, 0.4989], ["Sb", "2a", 0, 0.6701, 0.9952], ["N", "2a", 0, 0.349, 0.1022], ["N", "2a", 0, 0.6779, 0.632], ["N", "4b", 0.2355, 0.8337, 0.1177]], "relaxed_in": "r²SCAN", "starting_structure": "a calculated one from the Alexandria database"}, "values": {"host_band_gap_eV": 2.24, "stable_charges": [1, 0], "transition_levels": [{"charges": "+1/0", "above_valence_band_eV": 2.21, "below_conduction_band_eV": 0.03, "kind": "shallow donor"}]}, "ground_state": {"method": "r²SCAN", "program": "our DFT code", "energy_above_hull_meV_per_atom": 7, "magnetic_order": "none"}, "notes_on_the_results": {"notes": ["VASP then ran HSE06 on two of the defect's structures and on the perfect cell, with the atoms held. Those are the states that were stable in r²SCAN or might become so, and the hybrid hasn't tested any other charge. The valence-band top is the perfect cell's highest level, moved by r²SCAN's step from its k-point to the true top, and the gap of 2.2 eV is HSE06's by our DFT code. These values leave out spin–orbit coupling, which hardly changes the ground state's gap.", "As the Fermi level rises through the gap, the defect's charge goes from +1 to 0. (+1/0) is shallow: no deeper state of its electron was found, and a hydrogen-like model with a calculated band mass of 0.18 free-electron masses binds it by roughly 0.028 eV. No negative state was found to be stable in the gap.", "Counting from the valence-band top, the study from r²SCAN's energies, in the same gap, has (+1/0) shallow, about 0.028 eV from the conduction-band bottom by a hydrogen-like model.", "At a charge of +1, it has 4 N at 2.09 Å, where In had 4 N at 2.17 Å.", "In HSE06 some of the charge is in a band at a charge of 0, so that state is left out.", "At a charge of −1 the extra electrons spread widely from each of the search's usual starting structures that settled in PBEsol, whose conduction band lies too low. So four distorted starting structures were relaxed again at a k-point where that band lies 0.92 eV higher. The lowest structure that kept those electrons localised was relaxed in r²SCAN at the usual k-point, but gave no such state there. A DX centre isn't ruled out.", "These further numbers aren't settled. A state at a charge of 0 isn't counted, since some of the charge is in a band. If it is counted, then by HSE06's own states, at +1 and 0, (+1/0) lies 0.53 eV inside the conduction band. The energy of so spread an electron depends on the cell. At its one k-point, the perfect crystal's lowest empty level lies 0.96 eV above the conduction-band bottom, and the electron gains up to 0.15 eV by exchange with itself."]}, "run_times": {"this_property": ["Our DFT code, r²SCAN single point (16 atoms, 48 k-points): 11 s on 4 vCPUs (AMD EPYC).", "Our DFT code, HSE06 single point (16 atoms, 54 k-points): 61 s on 16 vCPUs (AMD EPYC).", "Our DFT code, r²SCAN single point with band energies (16 atoms, 108 k-points, bands at 4 k-points): 18 s on 4 vCPUs (AMD EPYC).", "Our DFT code, r²SCAN DFPT Γ-point phonons, permittivity and Born charges with their ground state (16 atoms, 72 k-points, 336-point k-mesh for the density and further k-points of its own for the field's response): 2.9 min on 16 vCPUs (AMD EPYC).", "pydefect, finite-size charge corrections, 12 runs: 2 to 4 s each on 4 vCPUs (AMD EPYC), summing to 31 s.", "Its runs, timed or not, include those on the perfect crystal, and the semilocal search for the defect's structures."]}}